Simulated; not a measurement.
{"fragment": "AlCl3", "formula": "AlCl3", "face": "Ru(0001)", "about": "Part of a network of reactions for the thermal atomic layer deposition of Ru on itself. The slab was cut from the crystal at rev-vdW-DF2's lattice (a = 2.711, c = 4.276 Å), and is 6.4 Å thick, with its lowest 50% of atoms held. In rev-vdW-DF2's tests of this slab with Cl, CO and an adatom, a finer k-mesh than the energies' moved an energy of adsorption by up to 0.01 eV (0.5%), a wider cell (where the site was the same) by 0.01 eV (0.6%), and more held layers by 0.07 eV (3.3%), where the percentages are of those energies' mean size.", "method": "Plane-wave PAW DFT. rev-vdW-DF2 made the structures and vibrations, from starts that learned potentials proposed, and r²SCAN+rVV10, optB88-vdW and RPBE are single points on those structures. optB88-vdW is close kin to rev-vdW-DF2, so their agreement shows little, and RPBE has no dispersion, so it binds large fragments too weakly. A star marks what is adsorbed. Each fragment is alone in its cell on a clean face, where a film that grows is crowded and rough. Energies are electronic, with no zero-point energy unless they say so. The slab is Ru64, with its lowest 32 atoms held, in a cell of 1.02 nm² by 22.5 Å, with a dipole correction. Its k-mesh is 2×2 shifted for structures and 3×3 shifted for energies, which are extrapolated from a Gaussian smearing of 0.2 eV. Each energy had a search for lower electronic states. rev-vdW-DF2's also tested for a magnet, and the other methods have spin only where it found one. Free molecules and solids were relaxed in rev-vdW-DF2 too, in cells and meshes of their own, and each method has one cutoff for them and the slab. Atoms count as bonded within 1.22 times the sum of their covalent radii plus 0.1 Å, and hollows of different stacking aren't told apart. Wavenumbers are with the slab held still, so by the reduced mass the stretch of a bond to one of its atoms is too low, by up to about half where that atom is much the lighter.", "search": "The learned potential PET-MAD relaxed 112 starts, which were made by bringing the free molecule down onto the face, and as that could put its centre on the slab, 48 more that were docked. It then tried 64 changes to the lowest. Another learned potential relaxed 144 more starts. DFT relaxed 5 of the proposed structures.", "known_errors": ["Against 9 binding energies of H, O and small molecules on Ru, Rh and Ir, derived from measurements, the mean absolute error was 0.33 eV (29% of the mean size) in rev-vdW-DF2, 0.49 (43%) in r²SCAN+rVV10, 0.33 (29%) in optB88-vdW and 0.29 (25%) in RPBE. In rev-vdW-DF2, all of them were too strong. RPBE's error is mostly that of NH₃ and two alkanes, which it binds too weakly or not at all. In rev-vdW-DF2, 7 differences between them of over 0.2 eV (0.61 on average) were 25% off, and 100% had the right sign. So rev-vdW-DF2 missed our pass mark (0.2 eV and 25%, with differences under 50% off and 85% right in sign). Trends between faces are barely tested. No measured case had a halogen, a precursor or a large ligand, or was on Mo or a compound.", "In all 26 whole reactions that were checked against tabulated enthalpies (of metal halides, carbonyls and RuO₄), all four methods put the way from the gaseous precursor to the film too far uphill, by a mean 1.6 to 1.9 eV a molecule (47% to 57% of the mean size). Their spread doesn't show this error, and how it's shared among the steps is unknown.", "A random 75 early fragments were searched again, about three times as hard and from another seed. In rev-vdW-DF2 that found a state over 0.1 eV lower (3% of a mean formation energy) in 6 of them, by at most 0.8 eV. The larger ones among them had had about 50 to 65 starts on PET-MAD, where later ones have 112."], "first_starts_that_became_something_else_on_PET-MAD": {"AlCl2* + Cl*": 18}, "adsorption_energy_eV": {"reaction": "AlCl3(g) → AlCl3*", "rev-vdW-DF2": -2.33, "r²SCAN+rVV10": -2.68, "optB88-vdW": -2.3, "RPBE": -1.16, "range": "1.52 eV, 72% of their mean size (0.38 eV without RPBE)", "signs": "agree"}, "formation_energy_eV": {"reaction": "Al(solid) + 3 HCl(g) → AlCl3* + 1.5 H2(g)", "rev-vdW-DF2": -5.33, "r²SCAN+rVV10": -5.8, "optB88-vdW": -5.59, "RPBE": -4.05, "range": "1.75 eV, 34% of their mean size (0.47 eV without RPBE)", "signs": "agree"}, "desorption": {"about": "Whole, by detailed balance with an ideal gas, assuming that every collision sticks with no barrier, on 15 sites a nm². It may react sooner. The adsorbate's atoms vibrate harmonically on a rigid slab, with imaginary modes and those under 50 cm⁻¹ raised to that, which understates the entropy of what is loosely bound.", "°C": [200, 300, 400], "rev-vdW-DF2_zero_point_change_on_adsorbing_eV": 0.01, "free_energy_of_adsorption_at_10_Pa_eV": {"rev-vdW-DF2": [-1.09, -0.84, -0.6], "r²SCAN+rVV10": [-1.44, -1.19, -0.95], "optB88-vdW": [-1.06, -0.82, -0.58], "RPBE": [0.08, 0.32, 0.56]}, "log10_rate_constant_per_s": {"rev-vdW-DF2": [-7.7, -3.6, -0.7], "r²SCAN+rVV10": [-11.5, -6.7, -3.4], "optB88-vdW": [-7.5, -3.4, -0.6], "RPBE": [4.7, 6.6, 8.0], "range": [16.2, 13.3, 11.4], "range_without_RPBE": [4.0, 3.3, 2.8]}}, "in_rev-vdW-DF2": {"bonded": "Al to 3 Ru; Cl to 1 Ru (×2)", "bonds_to_the_slab_Å": {"Al1–Ru(s)": [2.49, 3.0, 3.02], "Cl3–Ru(s)": [2.47], "Cl4–Ru(s)": [2.47]}, "own_bonds_Å": {"Al1–Cl2": 2.12, "Al1–Cl3": 2.29, "Al1–Cl4": 2.29}, "bader_charge_e": 0.05, "bader_charges_e": {"Al1": 2.16, "Cl2": -0.79, "Cl3": -0.66, "Cl4": -0.66}, "work_function_eV": {"clean": 5.3, "with_it": 5.77}, "d_band_centre_of_the_bonded_atoms_when_clean_eV": -1.46, "largest_move_of_a_slab_atom_Å": 0.05, "wavenumbers_cm-1": "30 40 42 64 117 119 186 193 221 318 321 511", "poses_and_their_eV_above_it_on_the_structures_mesh": [["Al to 3 Ru; Cl to 1 Ru (×2)", 0.0], ["Al to 3 Ru; Cl to 1 Ru (×3)", 0.1], ["Al to 3 Ru; Cl to 1 Ru (×3)", 0.13]], "structure_Å": "Al1 0.00 0.00 2.29; Cl2 -0.01 -1.20 4.03; Cl3 -1.70 1.53 2.48; Cl4 1.73 1.50 2.48; Ru(s) 1.40 1.42 0.03; Ru(s) 0.01 -0.96 -0.01; Ru(s) -1.37 1.42 0.03"}, "doubts": ["Some of these results are doubtful; see the notes after them."], "notes_on_the_results": {"doubts": ["In DFT 1 of its 5 starts didn't stay whole, and the lowest of those became AlCl2* + Cl*, so this minimum may be a high and short-lived one, whose energy is no guide to how strongly the face binds it."]}, "run_times": ["a search for a fragment's poses with the learned potential PET-MAD (68 atoms): 792 s on 16 vCPUs (Intel Xeon).", "relaxations with a learned potential, and not DFT (68 atoms): 19 s on one shared H100.", "rev-vdW-DF2 relaxation of a slab, 6 runs (64 to 68 atoms): 29 to 291 s each on 16 vCPUs (AMD EPYC, Intel Xeon).", "rev-vdW-DF2 single point on a slab, with a search for lower electronic states, 3 runs (64 to 68 atoms): 16 to 310 s each on 16 vCPUs (AMD EPYC).", "r²SCAN+rVV10 single point on a slab, with a search for lower electronic states, 2 runs (64 to 68 atoms): 130 to 222 s each on 16 vCPUs (AMD EPYC, Intel Xeon).", "optB88-vdW single point on a slab, with a search for lower electronic states, 2 runs (64 to 68 atoms): 32 to 46 s each on 16 vCPUs (AMD EPYC).", "RPBE single point on a slab, with a search for lower electronic states, 2 runs (64 to 68 atoms): 24 to 87 s each on 16 vCPUs (AMD EPYC, Intel Xeon).", "rev-vdW-DF2 force constants of an adsorbate by finite differences in the DFT code (68 atoms): 1,032 s on 16 vCPUs (Intel Xeon)."]}